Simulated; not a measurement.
{"formula": "ScPd4Cu", "space_group": "Cmmm", "property": "plasma frequency and Fermi velocity", "method": {"name": "r²SCAN", "program": "The DFT code and BoltzTraP2 26.3.1", "known_error": "In our tests on 28 metals, its plasma frequencies missed the measured ones by 13% in the median and were mostly too high, most of all in the magnets Fe and FeSn, at 1.7 and 2.6 times the measured."}, "notes": ["BoltzTraP2 interpolated the bands from 909 irreducible k-points. The sums over the Fermi surface are at 300 K, without spin–orbit coupling. The plasma frequency is Drude's, unscreened. All electrons are taken to have one mean free path λ, which isn't calculated. Correlations that make electrons heavier are left out."], "structure": {"cell": {"a": 4.018, "b": 11.186, "c": 3.995}, "sites": [["Sc", "2a", 0, 0, 0], ["Pd", "4i", 0, 0.3406, 0], ["Pd", "4j", 0, 0.1622, 0.5], ["Cu", "2c", 0.5, 0, 0.5]], "relaxed_in": "r²SCAN", "starting_structure": "a calculated one from the Alexandria database"}, "values": {"plasma_frequency_eV": 4.46, "rms_fermi_velocity_1e5_m_per_s": 6.11, "resistivity_times_mean_free_path_1e-16_ohm_m2": 17.0, "lowest_plasma_frequency_eV": 4.12, "highest_plasma_frequency_eV": 4.62, "resistivity_times_mean_free_path_along_best_axis_1e-16_ohm_m2": 15.5, "resistivity_times_mean_free_path_along_worst_axis_1e-16_ohm_m2": 19.6}, "ground_state": {"method": "r²SCAN", "program": "dft", "energy_above_hull_meV_per_atom": 59, "magnetic_order": "none"}, "notes_on_the_results": {"notes": ["The plasma frequency is 4.62 eV along c, 4.62 along a and 4.12 along b, with a root mean square of 4.46. On their own k-mesh, these sums have 0.30 states per eV and atom at the Fermi level.", "The resistivity times λ is 15.5 × 10⁻¹⁶ Ω m² along c, 16.5 along a and 19.6 along b, with a harmonic mean of 17.0."]}, "run_times": {"this_property": ["r²SCAN single point with band energies, 3 runs (6 atoms, 480 k-points): from 13 s (bands at 156 k-points) to 29 s (bands at 320 k-points) on 4 vCPUs (AMD EPYC), summing to 69 s.", "r²SCAN single point with band energies, 2 runs (6 atoms, 480 k-points): 8 s (bands at 375 k-points) and 13 s (bands at 909 k-points) on 16 vCPUs (AMD EPYC).", "BoltzTraP2, band interpolation and Boltzmann transport, 3 runs (6 atoms): from 8 s (4 bands, 156 irreducible k-points) to 11 s (5 bands, 909 irreducible k-points) on 4 vCPUs (AMD EPYC), summing to 28 s.", "Together these used 12 vCPU-minutes."]}}